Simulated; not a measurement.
{"formula": "MgNiP", "space_group": "P4/nmm", "property": "orbital make-up of the electronic states", "method": {"name": "r²SCAN, with Löwdin's projections of the states", "program": "our DFT code", "known_error": "In our tests on 61 crystals, our DFT code and VASP agreed within 0.05 eV on a centre and 1 point on a share nine times in ten, but another choice of orbitals often changes a share by 10 to 60% of itself, and typically moves a centre by 0.1 eV, or by 0.3 for an early metal's d and 0.7 for a metal's p."}, "notes": ["Our DFT code projects the states on free atoms' orbitals, made orthogonal by Löwdin's method, and our own script averages over energy, so counts and shares are approximate.", "A shell's centre is the mean energy of the middle 80% of its filled states, over all its element's atoms, and its marks are the means around their 10% and 90% points. Its count includes its share of the bonds, so a formally empty shell has one too.", "Energies are from the Fermi level, and states are counted down to −12 eV, or −17 for P 3p. A shell may have gaps between its marks, so its centre is a mean and needn't be a level. Weight in a distant band can pull a mark far out, and the centre too.", "Densities of states are of both spins, and are converged to about 5%, except beside narrow peaks and in dips. Those at the Fermi level are averaged over about 0.1 eV, so beside a steep edge they take in its tail.", "The rest of the states lies in shells that aren't named, such as most elements' outer s, or in no orbital, as between the atoms. Most metals' empty p shells aren't projected on, so their neighbours' counts and shares take in part of that weight."], "structure": {"origin_choice": 2, "cell": {"a": 3.781, "c": 5.868}, "sites": [["Mg", "2c", 0.25, 0.25, 0.3294], ["Ni", "2a", 0.75, 0.25, 0], ["P", "2c", 0.25, 0.25, 0.7742]], "relaxed_in": "r²SCAN", "starting_structure": "a calculated one from the Alexandria database"}, "values": {"filled_shells": {"Ni 3d": {"electrons_per_atom": 9.0, "centre_eV": -2.27, "lower_mark_eV": -4.5, "upper_mark_eV": -0.6}, "P 3p": {"electrons_per_atom": 4.4, "centre_eV": -4.52, "lower_mark_eV": -6.7, "upper_mark_eV": -1.1}}, "states_at_the_fermi_level_per_eV_per_atom": 0.49, "mean_states_per_eV_per_atom_in_ranges_from_the_fermi_level": {"−1.5 to 0 eV": 0.67, "−0.3 to 0 eV": 0.63, "0 to 0.3 eV": 0.4, "0 to 1.5 eV": 0.22}, "shares_at_the_fermi_level_percent": {"Ni 3d": 55, "P 3p": 33, "the rest": 12}, "states_at_the_fermi_level_per_eV_per_atom_of_its_element": {"Ni 3d": 0.81, "P 3p": 0.49}}, "ground_state": {"method": "r²SCAN", "program": "our DFT code", "energy_above_hull_meV_per_atom": 35, "magnetic_order": "none"}, "notes_on_the_results": {"notes": ["Within 1.5 eV of the Fermi level the density of states, per eV and atom and averaged over about 0.1 eV, is highest (0.97) at −0.55 eV. It stays above half of that from −1.13 to +0.03 eV. Within 1.5 eV of the Fermi level it is lowest (0.006) at the upper end of that range.", "The remaining notes are on the crystal's structure and ground state.", "Another structure of this formula, one from OQMD in space group Pnma, lies 13 meV per atom below the crystal."]}, "run_times": {"this_property": ["Our DFT code, r²SCAN single point with density of states (6 atoms, 486 k-points, 3,179-point k-mesh for the density of states): 19 s on 4 vCPUs (AMD EPYC)."]}}